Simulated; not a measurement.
{"series": "The residual resistivity of HfSi (FeB type) as it loses its order", "what_changes": "the long-range chemical order, and lastly the lattice", "about": "These values are gathered from the members' own records, and the series may have further members that aren't given here. A pair of members is compared in the methods that have both. The methods disagree on it if two put it in opposite orders, each by more than any stated margin, and it's otherwise too close to tell if one is within that margin. Signs are counted likewise. A percentage is null where the mean size is within the margin. Agreement between methods doesn't show that they're right.", "quantities": [{"quantity": "the residual resistivity, in µΩ·cm", "methods_and_checks": [{"for": ["an order of 0.75"], "about": "The Kubo–Greenwood formula on plane-wave DFT in VASP, with our own extrapolation from an added scattering rate η to none, in three random supercells of about 200 sites, with their atoms at rest after relaxations by a learned potential and then PBEsol. The cells' scatter leaves a value unsure by several per cent or more, in all the methods alike, so close members' order is unsure. We didn't calculate whether a crystal would hold so much disorder. We compared about 680 of our results with about 3 defects for each 100 sites, in PBEsol, with the dilute limit by another method and program, which they needn't match exactly. In hosts with ample carriers, about 530 defects with no spin gave a median of 0.99 times that limit, with four fifths between 0.78 and 1.22 times, and all between 0.3 and 2.5. Another 70 weak scatterers, whose limit is under 5 µΩ·cm, gave 0.8 to 2.3 times, and 34 that were run with spin 0.2 to 1.9. In semimetals and other hosts with few carriers, 46 gave 0.1 to 3.3 times. That leaves out the cases that we call unresolved and ten whose guests lay in another place, and no larger amount was compared. The functionals share these errors, so their spread is no bound on them. This method narrowly passed its lab check on crystals. r²SCAN (or PBEsol, for three with moments) was off by a factor of 1.32 on average, where our limit for passing is 1.35, against the measured residual resistivities of 21 crystals with 2 to 26% of vacancies or solutes. It gave 0.6 to 1.3 times the measured value, but 3.5 times for one nitride whose perfect crystal is unstable. It put in the right order all ten pairs that differ only in amount, and whose measured values differ by over 20%. None had interstitials or exchanged atoms, and none was of NiAl, TiN, Ru, Mo, Rh or Ir."}, {"for": ["amorphous"], "about": "The Kubo–Greenwood formula on plane-wave DFT in VASP, with our own extrapolation from an added scattering rate η to none, in three glasses of about 140 atoms that a learned potential quenched, with their atoms at rest after relaxations by a learned potential and then PBEsol. The cells' scatter leaves a value unsure by several per cent or more, in all the methods alike, so close members' order is unsure. We haven't tested the size of the glass's cell, or the speed of its quench. This method missed its lab check on glasses. r²SCAN (or PBEsol, for one with moments) was off by a factor of 1.5 on average, where our limit for passing is 1.35, against the measured resistivities of 14 amorphous alloys of transition metals with Si, Al or N. It was too low for 12 of them, and sevenfold too low for the richest in Si. It also put two of Ti with Si in the wrong order, among three pairs that differ only in composition. All were of two elements, only one had N, and none had Cu, Ru, Rh, Ir, B, C, O or two transition metals."}], "members": [{"member": "an order of 0.75", "note": "The perfect crystal should give zero, but gives 17 µΩ·cm in r²SCAN, 18 µΩ·cm in PBEsol and 18 µΩ·cm in LDA, as the fit can take low transitions between a crystal's own bands for scattering. But these cells' spectrum in PBEsol is flat on average up to 0.3 eV, and each method's value is within 10% of what its lowest 0.05 eV gives with no fit, so the fit probably doesn't err so here. Spin–orbit coupling, which these values lack, raised the resistivity of a lone defect of their sort by 59% in our other runs. In the relaxation up to 18% of a cell's atoms on sites moved by over 0.6 Å, so the lattice has partly rebuilt itself, and the name says only how it began. A cell changed its shape by 3%, which a film's surroundings might not allow.", "r²SCAN": 182.0, "PBEsol": 177.0, "LDA": 177.0}, {"member": "amorphous", "r²SCAN": 198.0, "PBEsol": 194.0, "LDA": 195.0}], "agreement": {"margin": 2.0, "all methods": {"on_each_member's_sign": {"agree": 2, "disagree": 0}, "on_each_pair's_order": {"agree": 1, "disagree": 0}}, "PBEsol against r²SCAN": {"on_each_member's_sign": {"agree": 2, "disagree": 0}, "on_each_pair's_order": {"agree": 1, "disagree": 0}, "mean_difference": -4.5, "mean_absolute_difference_as_percent_of_the_mean_size": 2.4, "mean_absolute_difference_in_changes_between_members_as_percent_of_their_mean_size": 6.2}, "LDA against r²SCAN": {"on_each_member's_sign": {"agree": 2, "disagree": 0}, "on_each_pair's_order": {"agree": 1, "disagree": 0}, "mean_difference": -4.0, "mean_absolute_difference_as_percent_of_the_mean_size": 2.1, "mean_absolute_difference_in_changes_between_members_as_percent_of_their_mean_size": 12.5}}}]}